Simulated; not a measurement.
{"formula": "AuSbSe", "space_group": "Cm", "property": "lattice thermal conductivity", "of": {"temperature_K": 300}, "method": {"name": "the phonons' Boltzmann equation with three-phonon, four-phonon and isotope scattering but none by electrons, and wave-like tunnelling between branches, on forces from r²SCAN+rVV10", "program": "The DFT code, phono3py 4.13 and FourPhonon 1.3, with our own scripts for the force constants", "known_error": "In our test on six metals, against the lattice's part in published calculations that have the electrons' scattering, three came within 15% and three were about 2 to 4 times too high, and four carbides and nitrides that we checked for their high values were 4 to 9 times too high."}, "notes": ["The crystal is taken as perfectly ordered, and any mixing of its elements on one kind of site, as in a solid solution, would usually lower the conductivity, and greatly if their masses differ widely.", "The conductivity is a mean over directions, for the perfect lattice as it is at 0 K, whether or not that survives to this temperature.", "The force constants were fitted to the forces in 252 randomly displaced supercells, without the long-range forces of Born charges, which need a gap.", "The strongest bonds set the cubic forces' share, which says little of a loosely held atom.", "The carriers' medians are weighted by the heat that each mode carries, and that of the free path needn't be the product of the other two. These medians follow whichever modes still carry the heat, so more scattering can raise them.", "The carriers' speed along a direction is only its part that way, and the figures that name no direction are of the mean.", "Branches are counted from the lowest at each wavevector.", "The phonons' mesh has 5,814 wavevectors, and a listed mode's share of the heat is that of all its equivalent wavevectors together. The modes nearest Γ also stand for the longer waves that the mesh misses, so their shares, and those of the lowest frequencies, depend on the mesh.", "Tunnelling between branches is in the conductivity, and is left out of the shares of the heat and of the medians.", "The grains' walls are taken to scatter every phonon. The values by axis within one grain include tunnelling.", "The heat capacity and the diffusivity too are the vibrations' alone.", "The supercells' electrons are smeared by 0.2 eV, which weakens any anomaly that comes from the Fermi surface.", "Wavevectors q are in the reciprocal axes of the conventional cell.", "The values leave out spin–orbit coupling."], "caution": "The crystal's structure or ground state is in some doubt; see the notes after the results.", "values": {"conductivity_W_per_m_K": 4.8, "conductivity_by_axis_W_per_m_K": {"a": 1.9, "b": 8.6, "c": 4.0}, "isotopically_pure_conductivity_W_per_m_K": 4.9, "conductivity_in_100_nm_grains_W_per_m_K": 3.4, "conductivity_by_axis_within_one_100_nm_grain_W_per_m_K": {"a": 1.4, "b": 6.2, "c": 2.7}, "frequency_below_which_heat_is_carried_in_100_nm_grains_cm-1": {"50%": 46, "90%": 73}, "percent_of_heat_by_the_lowest_three_branches_in_100_nm_grains": 91, "lattice_thermal_diffusivity_mm2_per_s": 2.9, "isochoric_heat_capacity_MJ_per_m3_K": 1.65, "heat_carriers": {"median_free_path_nm": 28, "median_speed_km_per_s": 1.5, "median_lifetime_ps": 18, "percent_of_heat_capacity_that_carries_half_the_heat": 3.9}, "heat_carriers_along_the_best_direction": {"median_speed_km_per_s": 1.4, "median_lifetime_ps": 17, "percent_of_heat_capacity_that_carries_half_the_heat": 2.8}, "heat_carriers_along_the_worst_direction": {"median_speed_km_per_s": 0.76, "median_lifetime_ps": 14, "percent_of_heat_capacity_that_carries_half_the_heat": 2.3}, "frequency_below_which_heat_is_carried_cm-1": {"50%": 40, "90%": 68}, "percent_of_heat_by_frequency_cm-1": {"0 to 10": 3, "10 to 20": 13, "20 to 30": 12, "30 to 40": 21, "40 to 50": 18, "50 to 60": 16, "60 to 70": 8, "70 to 80": 4, "over 80": 5}, "percent_of_heat_by_branch": {"1": 28, "2": 38, "3": 27, "4": 3, "5": 2, "6": 0, "7 to 9": 1}, "modes_that_carry_the_most_heat": [{"branch": 3, "at": "q = (0, 1/19, 0)", "equivalent_wavevectors": 2, "frequency_cm-1": 16, "speed_km_per_s": 3.6, "lifetime_ps": 140, "percent_of_heat": 1.4}, {"branch": 3, "at": "q = (0, 0, 1/17)", "equivalent_wavevectors": 2, "frequency_cm-1": 12, "speed_km_per_s": 3.0, "lifetime_ps": 190, "percent_of_heat": 1.2}, {"branch": 3, "at": "q = (1/9, 1/19, 0)", "equivalent_wavevectors": 4, "frequency_cm-1": 19, "speed_km_per_s": 3.5, "lifetime_ps": 67, "percent_of_heat": 1.2}, {"branch": 2, "at": "q = (0, 1/19, 1/17)", "equivalent_wavevectors": 4, "frequency_cm-1": 10, "speed_km_per_s": 1.8, "lifetime_ps": 200, "percent_of_heat": 0.8}, {"branch": 3, "at": "q = (0, 1/19, 1/17)", "equivalent_wavevectors": 4, "frequency_cm-1": 22, "speed_km_per_s": 3.6, "lifetime_ps": 37, "percent_of_heat": 0.7}, {"branch": 2, "at": "q = (1/9, 0, 0)", "equivalent_wavevectors": 2, "frequency_cm-1": 7, "speed_km_per_s": 2.2, "lifetime_ps": 140, "percent_of_heat": 0.6}, {"branch": 1, "at": "q = (1/9, 0, 0)", "equivalent_wavevectors": 2, "frequency_cm-1": 6, "speed_km_per_s": 1.7, "lifetime_ps": 230, "percent_of_heat": 0.6}, {"branch": 3, "at": "q = (1/9, 2/19, 0)", "equivalent_wavevectors": 4, "frequency_cm-1": 33, "speed_km_per_s": 3.3, "lifetime_ps": 48, "percent_of_heat": 0.6}], "heat_capacity_weighted_anharmonic_linewidth_percent_of_frequency": 1.2, "cubic_forces_at_classical_thermal_displacements_percent_of_harmonic": 21, "four_phonon_percent_of_heat_carrying_phonons_scattering": 13, "tunnelling_percent_of_conductivity": 1}, "structure": {"cell": {"a": 7.718, "b": 3.954, "c": 4.793, "beta": 91.77}, "sites": [["Au", "2a", 0, 0, 0], ["Sb", "2a", 0.3626, 0, 0.3007], ["Se", "2a", 0.6118, 0, 0.6946]], "relaxed_in": "r²SCAN+rVV10", "starting_structure": "a calculated one from the Alexandria database"}, "ground_state": {"method": "r²SCAN+rVV10", "program": "dft", "energy_above_hull_meV_per_atom": 38, "magnetic_order": "none"}, "notes_on_the_results": {"notes": ["In r²SCAN+rVV10 the crystal has no gap, or one of under 0.1 eV. Heat that electrons carry, which is most of a good metal's, is left out, and so is their scattering of phonons. In our test, InAs, InSb and black phosphorus, whose calculated gaps are under 0.1 eV, came within 13% of their measured conductivities. Cu, TiC and θ-TaN came within 15% of the lattice's part in published calculations that have that scattering, but W was 4 times as high. Al was about 2 to 3.5 times as high as published even without it. TiN, HfN, TaC and NbC, which were checked for their high values, were 4 to 9 times as high as published lattice parts.", "The conductivity would be 22% higher without four-phonon scattering, and 8% lower in the relaxation-time approximation.", "Our own correction for the longest sound waves, which phono3py's mesh samples poorly, gives 5% of the conductivity.", "By the fitted force constants, the lowest optical mode at Γ is 85 cm⁻¹, with 50% of its kinetic energy on Au, 32% on Sb and 18% on Se; and the lowest mode of the waves that double the cell, at the zone-boundary point q = (1, 0, 0), is 32 cm⁻¹, moving the atoms mostly along b, with 54% of its kinetic energy on Au, 32% on Sb and 14% on Se. Under 40 cm⁻¹ the fit can be off by tens of cm⁻¹, and can hide a weak instability. A mode can be low because its atoms are heavy, so these shares needn't show which atom is held most loosely.", "A separate calculation of its harmonic spectrum, by frozen waves, found no imaginary mode at its own wavevectors.", "The remaining notes are on the crystal's structure and ground state.", "Another structure of this formula, one built by analogy with a form of AuSbTe, in space group C2/c, lies 37 meV per atom below the crystal."]}, "run_times": {"this_property": ["Drawing of randomly displaced supercells: 2 s on 4 vCPUs (AMD EPYC).", "r²SCAN+rVV10 single point, 256 runs: from 6 s (18 atoms, 36 k-points) to 60 s (30 atoms, 48 k-points) on 16 vCPUs, summing to 74 min.", "phono3py and FourPhonon, phonon Boltzmann transport with three-phonon scattering and randomly sampled four-phonon processes, after a fit of force constants to given forces (3 atoms, 5,814 three-phonon q-points): 11 min on 16 vCPUs (AMD EPYC).", "Together these used 22 vCPU-hours."]}}